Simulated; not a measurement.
{"material": "amorphous SiO₂/largely crystalline HfO₂ with an oxide layer of 75% Ge and 25% Gd", "family": "dipole layers between amorphous silica and largely crystalline hafnia", "design": {"dopant": "Gd", "codopant": "Ge", "share": 75}, "added_cations_1e14_per_cm2": {"Gd": 1.81, "Ge": 5.44}, "method": "Learned potentials made this structure. NEP89 quenched the two films, and PET-MAD relaxed them, and then, with every mass set to 25 u, melted the middle of the stack at 5000 K, held it at 3200 K for 4.5 ps, cooled it to 1400 K in 9 ps and then to 100 K, and relaxed it. r²SCAN in VASP at 420 eV (PAW, Γ point, dipole correction) then relaxed it for up to 12 steps, towards 0.12 eV/Å. Atoms tagged 0 stayed where the potentials put them, and those tagged 2 moved as one body. A threshold shift is the vacuum step of a blank, which is the same stack with a layer of HfO₂, less this stack's. The learned potential is poor for open 4f shells, so it melted Y in place of Gd, and only the DFT relaxation tells the two apart. There Gd is trivalent, with its 4f electrons held in the core, so their levels are left out of the gap. Our DFT code has no PAW file of Eu, Gd or Yb with 4f in the core, so VASP calculated these cells. The undoped ones are our DFT code's.", "check_against_measurements": "This method missed its check: for six elements, differences between mean shifts were 0.32 V off, where 0.25 was allowed and predicting no change gives 0.44. That supports a large change's direction, and not its size. The other quantities are unchecked. Measured with Gd alone, in other stacks: about −0.35 V from a cap of unknown dose, though +0.11 V without the gate's silicon overlayer (Caraveo-Frescas et al., Applied Physics Letters, 2012). No measured shift was compared for Ge.", "limits": "There is no silicon channel, gate metal or fixed charge, and the layer was put at the interface by hand. The potentials have no explicit long-range electrostatics. PET-MAD's energies favour large dipoles more than r²SCAN's do, so it probably exaggerates differences between layers. The slab's free faces can set its gap. The melt's height is fixed by an assumed volume for each oxide, which the added thickness mostly repeats.", "note": "This is one small glass. Its step scatters from glass to glass by 0.6 to 1.2 V, depending on the layer, so only the mean of many is a prediction. A state's shares are of its weight inside VASP's PAW spheres, and another division would give other shares.", "zero_of_the_shifts": "The blank only adds HfO₂ to HfO₂, which should shift nothing, yet its vacuum step lies 0.26 ± 0.05 V from that of the stack with no layer, for an unknown cause. So the zero of these shifts is unsure by about that much, and those from the blank were mostly more negative than the measured ones. This layer's mean shift is negative from the blank and positive from the stack with no layer, so the calculation doesn't show which way it moves a threshold.", "threshold_shift_of_all_cells_V": {"mean": -0.176, "standard_error": 0.08, "cells": 125, "mean_from_the_stack_with_no_layer": 0.092}, "r2SCAN": {"vacuum_step_hafnia_less_silica_eV": 0.205, "slab_gap_eV": 3.963, "highest_filled_state_shares": {"Si": 0.0, "O": 0.94, "Hf": 0.04, "Ge": 0.02, "Gd": 0.01}, "lowest_empty_state_shares": {"Si": 0.12, "O": 0.47, "Hf": 0.13, "Ge": 0.21, "Gd": 0.07}, "threshold_shift_V": -2.117, "largest_force_left_eV_per_angstrom": 0.176, "dopants": {"Gd": {"effective_coordination_number": 5.8, "oxygen_bond_angstrom": 2.322, "share_of_its_oxygens_on_Si": 0.36, "share_of_its_oxygens_on_Hf": 0.64}, "Ge": {"effective_coordination_number": 4.14, "oxygen_bond_angstrom": 1.776, "share_of_its_oxygens_on_Si": 0.15, "share_of_its_oxygens_on_Hf": 0.65}}, "Si_O_Si_bridges": 44, "oxygens_on_one_Si": 7, "O_O_bonds": 0}, "structure_from_the_learned_potentials": {"cell_angstrom": [10.5, 10.5, 29.0], "elements": "Si Si O O O O Si Si O Si Si Si O O Si O O O O O Si Si Si O Si Si O O Si Si O Si O O O O O Si Si O O O O O O O O O O O Si O Si O O O Si O O O Si O O O O O O O O Si Si O O O O O O O O Hf Hf O Hf Hf O O Hf O O Hf Hf O O O Hf O O O O O O O Hf O O Hf Hf Hf Hf O O Hf Hf O O O Hf Hf O O O O O O Hf O O Hf Hf O O O O Hf O O Hf O O O Hf O Hf O O Ge O O O Ge O O Ge Ge O O Ge O Gd Ge O Gd O O O O O", "tags": "01010001011101111101010101100000111011110001101110110101101000011001101012222211222222211221121212121111111222211221222111212212121221111122111111111111111111111111111", "positions_angstrom": [[0.085, 1.847, 6.213], [1.064, 8.147, 9.221], [5.733, 1.923, 8.876], [0.868, 5.32, 11.446], [9.48, 2.924, 5.582], [9.494, 8.159, 6.153], [8.336, 3.964, 6.209], [0.804, 9.022, 12.116], [6.788, 7.422, 5.924], [3.808, 2.07, 11.512], [6.871, 2.41, 9.933], [1.547, 1.102, 13.382], [6.843, 3.628, 5.634], [3.216, 6.569, 11.6], [4.573, 7.342, 11.129], [4.627, 3.065, 12.527], [6.766, 4.622, 12.483], [7.049, 9.884, 12.236], [8.656, 5.58, 6.105], [8.434, 7.634, 13.124], [0.212, 9.227, 6.504], [10.003, 4.54, 11.113], [4.4, 2.756, 8.481], [9.276, 3.852, 12.296], [8.275, 7.118, 6.585], [8.783, 7.173, 9.652], [1.368, 8.919, 10.599], [4.267, 8.167, 5.142], [3.259, 9.254, 5.892], [3.869, 7.798, 8.26], [1.657, 8.867, 5.781], [5.261, 3.991, 5.895], [6.793, 2.113, 11.529], [8.523, 5.765, 10.599], [1.705, 10.037, 12.941], [4.216, 2.88, 5.27], [5.15, 10.343, 13.992], [5.423, 10.015, 12.431], [6.941, 5.214, 11.01], [3.717, 2.811, 10.012], [1.594, 2.156, 5.664], [10.28, 0.24, 6.017], [2.362, 7.375, 8.688], [5.887, 6.398, 10.928], [5.841, 7.737, 14.897], [8.092, 7.309, 8.205], [8.299, 1.772, 9.477], [2.359, 1.918, 12.203], [6.74, 4.056, 9.906], [3.715, 9.208, 7.463], [6.228, 3.104, 12.705], [8.172, 8.339, 10.537], [5.203, 6.975, 5.821], [5.481, 4.353, 18.183], [8.313, 3.641, 7.79], [4.822, 8.535, 12.162], [8.303, 8.861, 12.085], [0.012, 2.103, 7.815], [10.374, 7.07, 9.486], [4.516, 6.73, 7.261], [3.172, 1.799, 5.941], [5.078, 5.465, 5.196], [3.427, 1.845, 7.552], [0.896, 7.501, 12.793], [10.085, 3.742, 9.725], [3.462, 0.288, 5.385], [4.916, 3.97, 7.508], [0.046, 1.575, 13.525], [4.604, 0.614, 11.517], [9.313, 2.744, 8.683], [1.886, 6.132, 12.482], [0.502, 9.185, 8.123], [2.238, 1.64, 17.638], [4.382, 4.38, 22.045], [1.905, 2.625, 23.803], [4.714, 6.13, 23.857], [9.964, 2.622, 23.858], [1.906, 6.127, 23.804], [8.628, 0.928, 18.26], [9.611, 6.25, 18.717], [3.271, 9.626, 22.33], [7.154, 9.628, 23.802], [5.859, 7.876, 23.432], [0.608, 4.372, 23.433], [4.382, 0.878, 22.046], [1.854, 7.877, 21.844], [0.607, 7.873, 23.431], [6.021, 7.001, 17.65], [8.33, 9.629, 20.225], [0.61, 0.873, 23.433], [8.522, 9.626, 22.33], [5.054, 2.467, 16.378], [5.746, 6.07, 20.026], [9.634, 0.874, 22.045], [4.235, 2.642, 18.209], [7.104, 7.873, 21.844], [0.434, 7.816, 18.315], [1.905, 9.625, 23.803], [8.411, 7.946, 18.357], [7.156, 6.128, 23.804], [0.477, 2.571, 19.415], [2.518, 9.221, 17.718], [6.852, 4.311, 19.733], [2.902, 9.644, 20.334], [8.301, 4.571, 18.343], [1.944, 7.959, 19.707], [1.571, 4.329, 19.651], [3.271, 6.129, 22.33], [5.857, 0.876, 23.432], [4.713, 9.626, 23.857], [7.152, 2.625, 23.802], [9.707, 6.91, 14.541], [9.674, 9.589, 18.378], [9.965, 6.124, 23.855], [1.854, 4.376, 21.847], [8.243, 6.19, 20.244], [8.521, 2.623, 22.331], [8.522, 6.124, 22.33], [4.711, 2.629, 23.858], [0.469, 6.023, 20.127], [3.009, 2.735, 20.162], [0.135, 2.643, 16.266], [9.632, 4.372, 22.046], [8.293, 2.682, 20.16], [3.272, 2.628, 22.33], [7.104, 0.875, 21.846], [3.121, 8.665, 15.001], [5.856, 4.377, 23.434], [9.421, 2.906, 18.069], [7.102, 4.377, 21.847], [6.222, 5.04, 15.504], [1.854, 0.878, 21.845], [9.633, 7.875, 22.043], [6.865, 7.789, 19.672], [0.287, 4.744, 17.88], [2.956, 6.046, 20.069], [7.211, 0.864, 19.75], [2.925, 4.293, 18.035], [4.383, 7.878, 22.043], [9.964, 9.623, 23.857], [2.006, 0.917, 19.664], [8.055, 2.909, 16.35], [4.307, 5.972, 18.468], [0.546, 10.0, 19.679], [10.088, 5.039, 14.771], [6.444, 3.329, 15.842], [0.167, 10.309, 16.695], [4.007, 0.702, 18.88], [6.017, 9.666, 19.256], [4.389, 9.573, 18.354], [8.349, 6.912, 15.93], [4.09, 7.954, 19.041], [4.803, 9.123, 15.196], [2.232, 8.089, 16.393], [2.962, 6.552, 16.903], [9.776, 9.565, 12.143], [1.18, 1.192, 16.331], [2.205, 1.218, 14.89], [9.269, 3.02, 14.342], [6.626, 6.673, 16.048], [5.132, 9.78, 16.759], [1.561, 4.979, 15.976], [2.18, 5.412, 13.858], [6.836, 2.689, 14.14], [0.78, 7.348, 15.705], [5.864, 2.387, 19.517], [4.582, 8.031, 9.663]]}, "structure_after_r2SCAN": {"cell_angstrom": [10.5, 10.5, 29.0], "elements": "Si Si O O O O Si Si O Si Si Si O O Si O O O O O Si Si Si O Si Si O O Si Si O Si O O O O O Si Si O O O O O O O O O O O Si O Si O O O Si O O O Si O O O O O O O O Si Si O O O O O O O O Hf Hf O Hf Hf O O Hf O O Hf Hf O O O Hf O O O O O O O Hf O O Hf Hf Hf Hf O O Hf Hf O O O Hf Hf O O O O O O Hf O O Hf Hf O O O O Hf O O Hf O O O Hf O Hf O O Ge O O O Ge O O Ge Ge O O Ge O Gd Ge O Gd O O O O O", "tags": "01010001011101111101010101100000111011110001101110110101101000011001101012222211222222211221121212121111111222211221222111212212121221111122111111111111111111111111111", "positions_angstrom": [[0.085, 1.847, 6.213], [1.076, 8.168, 9.228], [5.733, 1.923, 8.876], [0.868, 5.351, 11.415], [9.48, 2.924, 5.582], [9.494, 8.159, 6.153], [8.336, 3.964, 6.209], [0.806, 9.099, 12.08], [6.788, 7.422, 5.924], [3.789, 2.106, 11.467], [6.866, 2.424, 9.94], [1.538, 1.19, 13.333], [6.843, 3.628, 5.634], [3.205, 6.629, 11.504], [4.584, 7.389, 11.1], [4.601, 3.083, 12.5], [6.732, 4.663, 12.453], [7.032, 9.958, 12.184], [8.656, 5.58, 6.105], [8.398, 7.703, 13.05], [0.212, 9.227, 6.504], [10.011, 4.567, 11.075], [4.4, 2.756, 8.481], [9.227, 3.879, 12.213], [8.275, 7.118, 6.585], [8.777, 7.211, 9.653], [1.39, 8.996, 10.567], [4.267, 8.167, 5.142], [3.259, 9.254, 5.892], [3.869, 7.798, 8.26], [1.657, 8.867, 5.781], [5.261, 3.991, 5.895], [6.781, 2.151, 11.539], [8.509, 5.807, 10.572], [1.683, 10.111, 12.931], [4.216, 2.88, 5.27], [5.076, 10.492, 13.892], [5.401, 10.086, 12.367], [6.936, 5.243, 10.984], [3.713, 2.874, 9.981], [1.594, 2.156, 5.664], [10.28, 0.24, 6.017], [2.362, 7.375, 8.688], [5.882, 6.427, 10.884], [5.806, 7.978, 14.811], [8.092, 7.309, 8.205], [8.3, 1.785, 9.486], [2.321, 1.952, 12.101], [6.743, 4.071, 9.89], [3.715, 9.208, 7.463], [6.198, 3.147, 12.706], [8.169, 8.412, 10.486], [5.203, 6.975, 5.821], [5.506, 4.691, 18.095], [8.313, 3.641, 7.79], [4.82, 8.593, 12.116], [8.286, 8.943, 12.032], [0.012, 2.103, 7.815], [10.373, 7.111, 9.512], [4.516, 6.73, 7.261], [3.172, 1.799, 5.941], [5.078, 5.465, 5.196], [3.427, 1.845, 7.552], [0.892, 7.559, 12.702], [10.095, 3.782, 9.679], [3.462, 0.288, 5.385], [4.916, 3.97, 7.508], [0.032, 1.648, 13.491], [4.591, 0.659, 11.408], [9.313, 2.744, 8.683], [1.895, 6.2, 12.416], [0.502, 9.185, 8.123], [2.272, 1.983, 17.553], [4.431, 4.762, 21.907], [1.954, 3.006, 23.665], [4.764, 6.511, 23.719], [10.013, 3.004, 23.72], [1.955, 6.509, 23.666], [8.723, 1.262, 18.166], [9.653, 6.612, 18.556], [3.321, 10.008, 22.192], [7.203, 10.01, 23.664], [5.908, 8.257, 23.294], [0.657, 4.754, 23.294], [4.431, 1.259, 21.908], [1.903, 8.259, 21.706], [0.656, 8.255, 23.293], [6.048, 7.302, 17.533], [8.406, 10.003, 20.098], [0.659, 1.255, 23.295], [8.572, 10.007, 22.192], [5.025, 2.738, 16.333], [5.812, 6.42, 19.91], [9.683, 1.256, 21.907], [4.269, 2.989, 18.168], [7.154, 8.255, 21.706], [0.554, 8.165, 18.054], [1.954, 10.007, 23.665], [8.474, 8.314, 18.22], [7.205, 6.51, 23.666], [0.533, 2.934, 19.339], [2.58, 9.589, 17.711], [6.899, 4.668, 19.616], [2.98, 10.003, 20.216], [8.35, 4.949, 18.258], [2.008, 8.333, 19.575], [1.612, 4.701, 19.556], [3.32, 6.511, 22.192], [5.906, 1.258, 23.294], [4.763, 10.008, 23.719], [7.201, 3.007, 23.664], [9.695, 7.028, 14.459], [9.709, 9.943, 18.288], [10.014, 6.505, 23.717], [1.903, 4.758, 21.709], [8.314, 6.594, 20.104], [8.57, 3.005, 22.193], [8.571, 6.506, 22.192], [4.761, 3.011, 23.72], [0.542, 6.455, 19.939], [3.052, 3.088, 20.046], [0.156, 2.894, 16.205], [9.681, 4.754, 21.908], [8.355, 3.045, 20.018], [3.321, 3.01, 22.192], [7.153, 1.257, 21.708], [3.032, 8.923, 15.072], [5.906, 4.759, 23.295], [9.466, 3.263, 18.025], [7.151, 4.759, 21.709], [6.137, 5.274, 15.379], [1.904, 1.26, 21.707], [9.682, 8.257, 21.905], [6.911, 8.13, 19.557], [0.303, 5.05, 17.792], [3.015, 6.397, 19.975], [7.273, 1.212, 19.632], [2.963, 4.624, 17.963], [4.432, 8.26, 21.905], [10.013, 10.005, 23.719], [2.058, 1.25, 19.565], [8.038, 3.217, 16.356], [4.341, 6.323, 18.384], [0.626, 10.284, 19.56], [10.131, 5.183, 14.622], [6.424, 3.586, 15.809], [0.247, 10.559, 16.588], [4.067, 1.06, 18.788], [6.098, 10.022, 19.143], [4.444, 9.921, 18.268], [8.352, 7.018, 15.861], [4.181, 8.293, 18.97], [4.729, 9.335, 15.171], [2.033, 8.412, 16.462], [2.88, 6.903, 16.944], [9.772, 9.624, 12.09], [1.238, 1.466, 16.255], [2.244, 1.434, 14.798], [9.261, 3.143, 14.323], [6.609, 6.893, 15.932], [5.191, 10.077, 16.666], [1.647, 5.204, 15.926], [2.253, 5.5, 13.778], [6.802, 2.798, 14.156], [0.739, 7.548, 15.552], [5.948, 2.737, 19.401], [4.608, 8.073, 9.63]]}, "run_times": ["melt and quench of 2 cells with the learned potential PET-MAD, 64 runs (167 atoms): 2,115 to 6,260 s each on 4 vCPUs (AMD EPYC, Intel Xeon).", "r²SCAN relaxation in VASP, 127 runs (167 atoms): 898 to 16,058 s each on 16 vCPUs (AMD EPYC, Intel Xeon).", "HSE06 single point in VASP, 4 runs (167 atoms): 1,691 to 2,529 s each on 16 vCPUs (AMD EPYC).", "r²SCAN relaxation in VASP, with no result as it passed its time limit: 24,004 s on 16 vCPUs (AMD EPYC)."]}